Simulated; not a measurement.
{"formula": "Sc2Ir3Al", "space_group": "P6_3/mmc", "property": "orbital make-up of the electronic states", "method": {"name": "r²SCAN, with Löwdin's projections of the states", "program": "our DFT code", "known_error": "In our tests on 61 crystals, our DFT code and VASP agreed within 0.05 eV on a centre and 1 point on a share nine times in ten, but another choice of orbitals often changes a share by 10 to 60% of itself, and typically moves a centre by 0.1 eV, or by 0.3 for an early metal's d and 0.7 for a metal's p."}, "notes": ["Our DFT code projects the states on free atoms' orbitals, made orthogonal by Löwdin's method, and our own script averages over energy, so counts and shares are approximate.", "A shell's centre is the mean energy of the middle 80% of its filled states, over all its element's atoms, and its marks are the means around their 10% and 90% points. Its count includes its share of the bonds, so a formally empty shell has one too.", "Energies are from the Fermi level, and states are counted down to −12 eV, or −17 for Sc 3d and Al 3p. A shell may have gaps between its marks, so its centre is a mean and needn't be a level. Weight in a distant band can pull a mark far out, and the centre too.", "Densities of states are of both spins, and are converged to about 5%, except beside narrow peaks and in dips. Those at the Fermi level are averaged over about 0.1 eV, so beside a steep edge they take in its tail.", "The rest of the states lies in shells that aren't named, such as most elements' outer s, or in no orbital, as between the atoms. Most metals' empty p shells aren't projected on, so their neighbours' counts and shares take in part of that weight.", "The d shell of Sc is wide enough to take in part of the neighbours' states, so its weight in the filled states and at the Fermi level can be too high.", "These states are calculated without spin–orbit coupling, which would split Ir 5d."], "caution": "The crystal's structure or ground state is in some doubt; see the notes after the results.", "values": {"filled_shells": {"Sc 3d": {"electrons_per_atom": 1.8, "centre_eV": -2.31, "lower_mark_eV": -5.1, "upper_mark_eV": -0.4}, "Ir 5d": {"electrons_per_atom": 8.1, "centre_eV": -2.95, "lower_mark_eV": -5.1, "upper_mark_eV": -0.8}, "Al 3p": {"electrons_per_atom": 2.3, "centre_eV": -3.96, "lower_mark_eV": -6.6, "upper_mark_eV": -0.8}}, "states_at_the_fermi_level_per_eV_per_atom": 0.39, "mean_states_per_eV_per_atom_in_ranges_from_the_fermi_level": {"−1.5 to 0 eV": 0.84, "−0.3 to 0 eV": 0.52, "0 to 0.3 eV": 0.37, "0 to 1.5 eV": 0.57}, "shares_at_the_fermi_level_percent": {"Ir 5d": 53, "Sc 3d": 22, "Al 3p": 11, "the rest": 14}, "states_at_the_fermi_level_per_eV_per_atom_of_its_element": {"Sc 3d": 0.26, "Ir 5d": 0.41, "Al 3p": 0.25}}, "structure": {"cell": {"a": 5.419, "c": 7.676}, "sites": [["Sc", "4f", "1/3", "2/3", 0.0599], ["Ir", "6h", 0.8291, 0.6582, 0.25], ["Al", "2a", 0, 0, 0]], "relaxed_in": "r²SCAN", "starting_structure": "a calculated one from the Open Quantum Materials Database"}, "ground_state": {"method": "r²SCAN", "program": "our DFT code", "energy_above_hull_meV_per_atom": 84, "magnetic_order": "none"}, "notes_on_the_results": {"notes": ["Within 1.5 eV of the Fermi level the density of states, per eV and atom and averaged over about 0.1 eV, is highest (1.22) at −0.70 eV. Within 1.5 eV of the Fermi level it is lowest (0.35) at +0.15 eV.", "The remaining notes are on the crystal's structure and ground state.", "Another structure of this formula, one from Alexandria in space group Cmmm, lies 55 meV per atom below the crystal."]}, "run_times": {"this_property": ["Our DFT code, r²SCAN single point with density of states (12 atoms, 320 k-points, 1,764-point k-mesh for the density of states): 19 s on 16 vCPUs (Intel Xeon)."]}}